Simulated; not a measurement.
{"formula": "Ca5CuO6", "space_group": "C2/m", "property": "a calculation that gave no result", "of": {"calculation": "magnetocrystalline anisotropy", "settings": {"functional": "r2SCAN", "self-consistent": false}}, "method": {"name": "magnetocrystalline anisotropy, for the crystal as relaxed in r²SCAN+U (U = 3 eV on Cu)", "program": "dft"}, "notes": ["The remaining notes are on the crystal's structure and ground state.", "In our tests on ten oxides and oxychlorides of divalent Cu, the gap in r²SCAN with a U missed measured ones by 0.4 eV on average, and was from 1.0 too narrow to 0.4 too wide.", "r²SCAN+U can choose the wrong magnetic order, or give one to a crystal that really has none."], "structure": {"cell": {"a": 5.714, "b": 10.104, "c": 5.705, "beta": 107.72}, "sites": [["Ca", "2a", 0, 0, 0], ["Ca", "4g", 0, 0.3359, 0], ["Ca", "4h", 0, 0.1696, 0.5], ["Cu", "2d", 0, 0.5, 0.5], ["O", "4i", 0.2743, 0, 0.7229], ["O", "8j", 0.2435, 0.1659, 0.2433]], "relaxed_in": "r²SCAN+U (U = 3 eV on Cu)", "starting_structure": "a calculated one from the Alexandria database"}, "ground_state": {"method": "r²SCAN+U", "program": "dft", "energy_above_hull_meV_per_atom": 79, "magnetic_order": "antiferromagnetic"}, "notes_on_the_results": {"notes": ["The anisotropy is not settled, since second variation couldn't be solved, and self-consistent runs alone aren't made for an order of so low a symmetry. The finest k-mesh has 54 points, with a smearing of 0.05 eV."]}, "run_times": {"this_calculation": ["r²SCAN single point with force-theorem magnetic anisotropy, stopped by an error (24 atoms, 36 k-points, spin-polarised): 34 s on 16 vCPUs (AMD EPYC).", "r²SCAN single point, 2 runs (24 atoms, spin-polarised): 20 s (36 k-points) and 28 s (54 k-points) on 16 vCPUs (AMD EPYC).", "pymatgen, Ewald sums of magnetic dipoles: 1 s on 4 vCPUs (AMD EPYC).", "Together these used 22 vCPU-minutes."]}}